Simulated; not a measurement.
{"formula": "C13H18N2OS", "space_group": "Cc", "property": "spin–orbit splittings at the band edges", "method": {"name": "r²SCAN with spin–orbit coupling", "program": "dft", "known_error": "In our tests on 11 semiconductors with no atom heavier than tellurium, r²SCAN's split-off energies were typically 5% under the measured ones (in Carrier and Wei, arXiv:cond-mat/0403409), while its gaps are usually too narrow, and its spin splittings have had only one test against measurement (Sakano et al., arXiv:1205.3005)."}, "notes": ["The bands, and so the gap, were made self-consistent with spin–orbit coupling, with no atom moved.", "Coordinates of k are in the reciprocal axes of the conventional cell.", "The remaining notes are on the crystal's structure and ground state.", "In a crystal of molecules, the gap in r²SCAN+rVV10 was typically 35 to 45% narrower than by G₀W₀ in our tests."], "structure": {"cell": {"a": 10.325, "b": 14.344, "c": 8.88, "beta": 111.81}, "sites": [["C", "4a", 0, 0.0125, 0], ["C", "4a", 0.0083, 0.3075, 0.4409], ["C", "4a", 0.0234, 0.1075, 0.9846], ["C", "4a", 0.0859, 0.0347, 0.6376], ["C", "4a", 0.0933, 0.3092, 0.7463], ["C", "4a", 0.128, 0.1541, 0.1066], ["C", "4a", 0.1377, 0.3628, 0.4521], ["C", "4a", 0.1902, 0.0117, 0.2617], ["C", "4a", 0.2106, 0.1069, 0.2472], ["C", "4a", 0.2561, 0.3449, 0.614], ["C", "4a", 0.2953, 0.4089, 0.8883], ["C", "4a", 0.3943, 0.1117, 0.5051], ["C", "4a", 0.4706, 0.1733, 0.0884], ["H", "4a", 0.0285, 0.2326, 0.4344], ["H", "4a", 0.0675, 0.3277, 0.8504], ["H", "4a", 0.0699, 0.1084, 0.6487], ["H", "4a", 0.1148, 0.4376, 0.4405], ["H", "4a", 0.1225, 0.2351, 0.758], ["H", "4a", 0.1481, 0.2275, 0.0952], ["H", "4a", 0.1741, 0.343, 0.3553], ["H", "4a", 0.2526, 0.027, 0.8688], ["H", "4a", 0.2851, 0.2708, 0.6205], ["H", "4a", 0.3322, 0.0805, 0.5687], ["H", "4a", 0.3481, 0.3852, 0.6251], ["H", "4a", 0.372, 0.4957, 0.7604], ["H", "4a", 0.3837, 0.217, 0.0871], ["H", "4a", 0.4203, 0.175, 0.8297], ["H", "4a", 0.4569, 0.0578, 0.4768], ["H", "4a", 0.438, 0.1004, 0.0875], ["H", "4a", 0.4643, 0.1643, 0.5812], ["H", "4a", 0.4579, 0.3551, 0.377], ["O", "4a", 0.3078, 0.1591, 0.3624], ["N", "4a", 0.2144, 0.3637, 0.7522], ["N", "4a", 0.3947, 0.4662, 0.8729], ["S", "4a", 0.2704, 0.3966, 0.0658]], "relaxed_in": "r²SCAN+rVV10", "starting_structure": "a measured one from the Crystallography Open Database"}, "values": {"r²SCAN_gap_without_the_coupling_eV": 3.4, "r²SCAN_gap_with_the_coupling_eV": 3.4, "valence_top_at": "zone-boundary point k = (0, 1, 0)", "conduction_bottom_at": "near k = (0.33, 0, 0.33)", "valence_spin_splitting_meV": 0, "valence_spin_splitting_coefficient_α_eV_Å": "under 0.05", "conduction_spin_splitting_meV": 0}, "ground_state": {"method": "r²SCAN+rVV10", "program": "dft", "energy_above_hull_meV_per_atom": 157, "magnetic_order": "none"}, "notes_on_the_results": {"notes": ["Without the coupling, neither edge is a threefold level that lies clear of the other bands, so no split-off energy is given.", "Spins at the valence edge: the band's two branches lie within 1 meV of each other. Near the zone-boundary point k = (0, 1, 0) they have no splitting that is linear in k, or one with a coefficient under 0.05 eV Å. The fit gives about 0.005, which is too small to be resolved here.", "Spins at the conduction edge: the band's two branches lie within 1 meV of each other. The edge is a valley away from the k-points at which time reversal makes them meet, so it has no linear coefficient."]}, "run_times": {"this_property": ["r²SCAN single point, 2 runs (70 atoms): 17 s (3×3×3 k-mesh) and 33 s (84 k-points) on 16 vCPUs (Intel Xeon).", "r²SCAN single point with band energies, 3 runs (70 atoms, 3×3×3 k-mesh): from 12 s (bands at 11 k-points) to 70 s (bands at 67 k-points) on 16 vCPUs, summing to 2.3 min.", "r²SCAN+SOC single point with band energies (70 atoms, 3×3×3 k-mesh, with a search for the band edges over many further k-points): 2.0 min on 16 vCPUs (Intel Xeon).", "Together these used 82 vCPU-minutes."]}}